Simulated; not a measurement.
{"formula": "Ca2Sb", "space_group": "I4/mmm", "property": "surface energy and work function", "of": {"face": "(0 0 1)", "termination": "Ca, with Sb at 0.66 Å beneath it as cut"}, "method": {"name": "r²SCAN+rVV10 on a slab", "program": "dft", "known_error": "In our r²SCAN tests, work functions were 0.2 eV too low on average and up to 0.7 (37 faces of 16 crystals), and five elements' mean surface energies within 21% of measurement; compounds' are untested."}, "notes": ["The surface stress is rough: in our test on one face of a metal, it went from 0.8 to 1.9 N/m with the mesh and the thickness.", "The cut breaks 8.9 Ca–Sb (3.15 Å) bonds per nm², for the two new faces together.", "The slab is bare and stoichiometric. A learned potential (PET-OMat) chose its cut and starting positions, from which r²SCAN+rVV10 relaxed it. A reconstruction may have been missed, and no other thickness was tried.", "The values leave out spin–orbit coupling."], "caution": "The crystal's structure or ground state is in some doubt; see the notes after the results.", "values": {"surface_energy_J_per_m2": 0.62, "work_function_eV": 2.57, "tensile_surface_stress_averaged_over_directions_N_per_m": 0.9, "outer_atoms_move_out_from_slab_middle_A": {"Ca": -0.1}}, "structure": {"cell": {"a": 4.74, "c": 16.645}, "sites": [["Ca", "4c", 0, 0.5, 0], ["Ca", "4e", 0, 0, 0.1752], ["Sb", "4e", 0, 0, 0.3644]], "relaxed_in": "r²SCAN+rVV10", "starting_structure": "a calculated one from the Materials Project", "slab": {"atoms": 12, "thickness_A": 16.6, "surface_cell": {"a": 4.74, "b": 4.74, "gamma": 90.0}}}, "ground_state": {"method": "r²SCAN+rVV10", "program": "dft", "energy_above_hull_meV_per_atom": 0, "magnetic_order": "none"}, "notes_on_the_results": {"notes": ["The slab has a gap of 0.14 eV, at whose middle the Fermi level is taken.", "The remaining notes are on the crystal's structure and ground state.", "In r²SCAN+rVV10, a gap as narrow as this crystal's is often half the real one, or less."]}, "run_times": {"this_property": ["The learned potential PET-OMat, first guess at the structure, which DFT may not use (6 atoms): 12 s on 4 vCPUs (AMD EPYC).", "The learned potential PET-OMat, screening and relaxations of candidate slabs, 3 runs (at most 128 atoms): from 25 s (1 face) to 2.3 min (12 faces) on 16 vCPUs (AMD EPYC), summing to 3.3 min.", "r²SCAN+rVV10 relaxation in a fixed cell, 5 runs (cell with vacuum): from 13 s (12 atoms, 64 k-points, 4 steps) to 2.9 min (48 atoms, 16 k-points, 6 steps) on 16 vCPUs, summing to 7.3 min.", "r²SCAN+rVV10 single point, 8 runs: from 19 s (12 atoms, 144 k-points, cell with vacuum) to 2.3 min (48 atoms, 30 k-points, cell with vacuum) on 16 vCPUs, summing to 9.9 min.", "r²SCAN+rVV10 single point, 2 runs (6 atoms): 32 s (1,152 k-points) and 1.8 min (1,080 k-points) on 4 vCPUs.", "r²SCAN+rVV10 single point with band energies, 4 runs (cell with vacuum): from 24 s (12 atoms, 144 k-points, bands at 17 k-points) to 3.0 min (48 atoms, 30 k-points, bands at 14 k-points) on 16 vCPUs (Intel Xeon), summing to 7.1 min.", "Together these used 7.5 vCPU-hours.", "These runs were for 5 cuts of its faces together."]}}